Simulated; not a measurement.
{"formula": "Ni2P2O7", "space_group": "C2/m", "property": "shifts of the vibrations at Γ with pressure", "method": {"name": "harmonic modes at Γ, from force constants by displacements in r²SCAN+U, in cells with 2% less and more volume, with the shape and atoms relaxed, in the same magnetic order", "program": "The DFT code, with our own scripts for the modes and their slopes", "known_error": "We haven't tested a magnet's slopes against measurement, but in 14 insulators without moments, half of 62 measured slopes, all under 10 cm⁻¹ per GPa, were met within 0.4."}, "notes": ["A Grüneisen parameter is −d ln ν/d ln V, and a slope is that times the frequency over the bulk modulus, both at zero pressure and 0 K.", "In our tests, two codes' Grüneisen parameters differed by up to 0.15 for lines above 170 cm⁻¹, and mostly by up to 0.4 for those from 90 to 150, and none under 90 was compared. For a line near 90 cm⁻¹ that pressure softens fast, they were −5.9 and −4.4.", "Polar modes are taken at their transverse frequencies.", "The cell's angles change too, so the axes' changes needn't add up to the volume's.", "Wavevectors q are in the reciprocal axes of the conventional cell. After ≡ comes the shortest equivalent one.", "The remaining notes are on the crystal's structure and ground state.", "A real form can lie above another if it is made at high pressure or temperature. DFT can also misrank two forms, as r²SCAN puts rutile above anatase, and hcp Co above bcc.", "In our tests on oxides of divalent Mn or Ni, the gap in r²SCAN with a U was mostly too narrow, by up to 1.8 eV.", "r²SCAN+U can choose the wrong magnetic order, or give one to a crystal that really has none."], "structure": {"cell": {"a": 6.434, "b": 8.254, "c": 4.472, "beta": 102.87}, "sites": [["Ni", "4g", 0, 0.3135, 0], ["P", "4i", 0.2206, 0, 0.4079], ["O", "2c", 0, 0, 0.5], ["O", "4i", 0.3796, 0, 0.7171], ["O", "8j", 0.2298, 0.154, 0.2234]], "relaxed_in": "r²SCAN+U (U = 2.4 eV on Ni)", "starting_structure": "a calculated one from the Materials Project"}, "values": {"highest_mode_slope_cm-1_per_GPa": 7.0, "highest_mode_gruneisen_parameter": 0.88, "least_gruneisen_parameter_of_modes_from_50_cm-1": -1.2, "modes": [{"frequency_cm-1": 94, "symmetry": "Au", "allowed_in": "infrared", "gruneisen_parameter": -0.1, "slope_cm-1_per_GPa": 0.0, "kinetic_energy_and_motion": "O 89%; bends P₂O₇ groups"}, {"frequency_cm-1": 128, "symmetry": "Bu", "allowed_in": "infrared", "gruneisen_parameter": -1.2, "slope_cm-1_per_GPa": -1.0, "kinetic_energy_and_motion": "O 91%; bends P₂O₇ groups"}, {"frequency_cm-1": 145, "symmetry": "Bg", "allowed_in": "Raman", "gruneisen_parameter": 4.4, "slope_cm-1_per_GPa": 4.3, "kinetic_energy_and_motion": "Ni 99%"}, {"frequency_cm-1": 173, "symmetry": "Bu", "allowed_in": "infrared", "gruneisen_parameter": 4.38, "slope_cm-1_per_GPa": 5.1, "kinetic_energy_and_motion": "Ni 57%, O 31%; stretches Ni–O"}, {"frequency_cm-1": 186, "symmetry": "Bg", "allowed_in": "Raman", "gruneisen_parameter": 1.31, "slope_cm-1_per_GPa": 1.6, "kinetic_energy_and_motion": "Ni 81%"}, {"frequency_cm-1": 214, "symmetry": "Ag", "allowed_in": "Raman", "gruneisen_parameter": 0.65, "slope_cm-1_per_GPa": 0.9, "kinetic_energy_and_motion": "Ni 69%, O 20%"}, {"frequency_cm-1": 224, "symmetry": "Bg", "allowed_in": "Raman", "gruneisen_parameter": 0.28, "slope_cm-1_per_GPa": 0.4, "kinetic_energy_and_motion": "O 87%; turns P₂O₇ groups"}, {"frequency_cm-1": 229, "symmetry": "Au", "allowed_in": "infrared", "gruneisen_parameter": -0.2, "slope_cm-1_per_GPa": -0.3, "kinetic_energy_and_motion": "O 90%; bends P₂O₇ groups"}, {"frequency_cm-1": 289, "symmetry": "Bu", "allowed_in": "infrared", "gruneisen_parameter": 1.43, "slope_cm-1_per_GPa": 2.8, "kinetic_energy_and_motion": "Ni 51%, O 39%; stretches Ni–O"}, {"frequency_cm-1": 305, "symmetry": "Ag", "allowed_in": "Raman", "gruneisen_parameter": 1.6, "slope_cm-1_per_GPa": 3.3, "kinetic_energy_and_motion": "O 62%, Ni 28%; turns P₂O₇ groups"}, {"frequency_cm-1": 333, "symmetry": "Au", "allowed_in": "infrared", "gruneisen_parameter": 2.0, "slope_cm-1_per_GPa": 4.5, "kinetic_energy_and_motion": "O 46%, Ni 40%; stretches Ni–O"}, {"frequency_cm-1": 371, "symmetry": "Bg", "allowed_in": "Raman", "gruneisen_parameter": 2.28, "slope_cm-1_per_GPa": 5.7, "kinetic_energy_and_motion": "O 69%, Ni 16%, P 15%; turns P₂O₇ groups"}, {"frequency_cm-1": 392, "symmetry": "Bg", "allowed_in": "Raman", "gruneisen_parameter": 1.26, "slope_cm-1_per_GPa": 3.4, "kinetic_energy_and_motion": "O 94%; bends P₂O₇ groups"}, {"frequency_cm-1": 407, "symmetry": "Ag", "allowed_in": "Raman", "gruneisen_parameter": 1.46, "slope_cm-1_per_GPa": 4.0, "kinetic_energy_and_motion": "O 87%; bends P₂O₇ groups"}, {"frequency_cm-1": 421, "symmetry": "Bu", "allowed_in": "infrared", "gruneisen_parameter": 0.12, "slope_cm-1_per_GPa": 0.3, "kinetic_energy_and_motion": "O 90%; bends P₂O₇ groups"}, {"frequency_cm-1": 422, "symmetry": "Ag", "allowed_in": "Raman", "gruneisen_parameter": 0.72, "slope_cm-1_per_GPa": 2.1, "kinetic_energy_and_motion": "O 89%; bends P₂O₇ groups"}, {"frequency_cm-1": 490, "symmetry": "Au", "allowed_in": "infrared", "gruneisen_parameter": 0.92, "slope_cm-1_per_GPa": 3.0, "kinetic_energy_and_motion": "O 94%; bends P₂O₇ groups"}, {"frequency_cm-1": 511, "symmetry": "Bu", "allowed_in": "infrared", "gruneisen_parameter": 0.25, "slope_cm-1_per_GPa": 0.8, "kinetic_energy_and_motion": "O 60%, P 36%; bends P₂O₇ groups"}, {"frequency_cm-1": 526, "symmetry": "Bu", "allowed_in": "infrared", "gruneisen_parameter": 0.48, "slope_cm-1_per_GPa": 1.7, "kinetic_energy_and_motion": "O 72%, P 28%; bends P₂O₇ groups"}, {"frequency_cm-1": 528, "symmetry": "Ag", "allowed_in": "Raman", "gruneisen_parameter": 0.22, "slope_cm-1_per_GPa": 0.8, "kinetic_energy_and_motion": "O 62%, P 36%; bends P₂O₇ groups"}, {"frequency_cm-1": 572, "symmetry": "Bg", "allowed_in": "Raman", "gruneisen_parameter": 0.57, "slope_cm-1_per_GPa": 2.2, "kinetic_energy_and_motion": "O 80%, P 19%; bends P₂O₇ groups"}, {"frequency_cm-1": 583, "symmetry": "Au", "allowed_in": "infrared", "gruneisen_parameter": 0.61, "slope_cm-1_per_GPa": 2.4, "kinetic_energy_and_motion": "O 85%; bends P₂O₇ groups"}, {"frequency_cm-1": 729, "symmetry": "Ag", "allowed_in": "Raman", "gruneisen_parameter": 0.44, "slope_cm-1_per_GPa": 2.2, "kinetic_energy_and_motion": "P 62%, O 38%; stretches P–O symmetrically"}, {"frequency_cm-1": 941, "symmetry": "Bu", "allowed_in": "infrared", "gruneisen_parameter": 0.75, "slope_cm-1_per_GPa": 4.8, "kinetic_energy_and_motion": "O 90%; stretches P–O"}, {"frequency_cm-1": 1043, "symmetry": "Ag", "allowed_in": "Raman", "gruneisen_parameter": 0.58, "slope_cm-1_per_GPa": 4.1, "kinetic_energy_and_motion": "O 80%, P 20%; stretches P–O symmetrically"}, {"frequency_cm-1": 1058, "symmetry": "Au", "allowed_in": "infrared", "gruneisen_parameter": 0.59, "slope_cm-1_per_GPa": 4.2, "kinetic_energy_and_motion": "O 58%, P 42%; stretches P–O antisymmetrically"}, {"frequency_cm-1": 1059, "symmetry": "Bu", "allowed_in": "infrared", "gruneisen_parameter": 0.76, "slope_cm-1_per_GPa": 5.5, "kinetic_energy_and_motion": "O 58%, P 42%; stretches P–O antisymmetrically"}, {"frequency_cm-1": 1082, "symmetry": "Ag", "allowed_in": "Raman", "gruneisen_parameter": 0.81, "slope_cm-1_per_GPa": 5.9, "kinetic_energy_and_motion": "O 62%, P 38%; stretches P–O antisymmetrically"}, {"frequency_cm-1": 1100, "symmetry": "Bg", "allowed_in": "Raman", "gruneisen_parameter": 0.63, "slope_cm-1_per_GPa": 4.7, "kinetic_energy_and_motion": "O 58%, P 42%; stretches P–O antisymmetrically"}, {"frequency_cm-1": 1165, "symmetry": "Bu", "allowed_in": "infrared", "gruneisen_parameter": 0.88, "slope_cm-1_per_GPa": 7.0, "kinetic_energy_and_motion": "O 92%; stretches P–O antisymmetrically"}], "bulk_modulus_GPa": 148, "percent_change_of_axes_for_1_percent_of_volume": {"a": 0.37, "b": 0.39, "c": 0.3}}, "ground_state": {"method": "r²SCAN+U", "program": "dft", "energy_above_hull_meV_per_atom": 10, "magnetic_order": "antiferromagnetic"}, "notes_on_the_results": {"notes": ["Its harmonic spectrum, by frozen waves, has a mode of 22i cm⁻¹ at q = (1, 0, 1/2) ≡ (0, 1, 1/2), so the crystal may distort at 0 K, and all of this is for the undistorted structure.", "The remaining notes are on the crystal's structure and ground state.", "The crystal lies 10 meV per atom above another structure of this formula, a measured one (COD 1007247) in space group P2_1/c."]}, "run_times": {"this_property": ["r²SCAN+U relaxation in a fixed cell, 7 runs (22 atoms, 180 k-points, spin-polarised): from 22 s (2 steps) to 42 s (6 steps) on 16 vCPUs (AMD EPYC), summing to 4.0 min.", "r²SCAN+U finite-difference Γ-point phonons with their ground state, 3 runs (22 atoms, 40 k-points, spin-polarised): 2.5 to 5.0 min each on 16 vCPUs (AMD EPYC), summing to 11 min.", "Together these used 3.9 vCPU-hours."]}}